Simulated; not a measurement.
{"fragment": "CH3", "formula": "CH3", "covered_by": "Ni*, 21 in the cell, or 22.4 a nm²", "face": "NiAl(110)", "about": "Part of a network of reactions for the thermal atomic layer deposition of NiAl on itself. The slab was cut from the crystal at rev-vdW-DF2's lattice (a = 2.881 Å), and is 6.2 Å thick, with its lowest 50% of atoms held and Al and Ni outermost. In rev-vdW-DF2 it had the lowest surface energy of 8 endings of 5 low-index faces that aren't polar, each in its smallest cell, at chemical potentials midway between those of the film's equilibria with its two neighbouring solids. In rev-vdW-DF2's tests of this slab with Cl, CO and an adatom, a finer k-mesh than the energies' moved an energy of adsorption by up to 0.02 eV (1.2%), a wider cell (where the site was the same) by 0.01 eV (1.1%), and more held layers by 0.04 eV (2.9%), where the percentages are of those energies' mean size.", "method": "Plane-wave PAW DFT in our DFT code. rev-vdW-DF2 made the structures and vibrations, from starts that learned potentials proposed, and r²SCAN+rVV10, optB88-vdW and RPBE are single points on those structures. optB88-vdW is close kin to rev-vdW-DF2, so their agreement shows little. RPBE has no dispersion, so it binds large fragments too weakly, to the slab and to each other. A star marks what is adsorbed. Energies are electronic, with no zero-point energy unless they say so. PET-MAD ran with D3 dispersion. The slab is Al32Ni32, with its lowest 32 atoms held, in a cell of 0.94 nm² by 25 Å, with a dipole correction. Its k-mesh is 2×2 shifted for structures and 3×3 for energies, which are extrapolated from a Gaussian smearing of 0.2 eV. Each energy had a search for lower electronic states. rev-vdW-DF2's also tested for a magnet, and the other methods have spin only where it found one. In a bond or a structure the slab's atoms are marked (s) and the layer's (l), and z is from the slab's highest atom under the layer alone. Atoms count as bonded within 1.22 times the sum of their covalent radii plus 0.1 Å, and hollows of different stacking aren't told apart. Wavenumbers are with the slab held still, so by the reduced mass the stretch of a bond to one of its atoms is too low, by up to about half where that atom is much the lighter. The layer is held still too, so the stretch of a heavy atom's bond to one of its light atoms can be several times too low. The layer serves as the surface. Its atoms stay near their places in the lowest arrangement found in which all touch the slab, and none of the slab's moves by over about 1.8 Å. Each energy is taken against that layer alone. Whatever the equation names is added to the whole layer. Whether such a layer would form, or last at a process's temperature, isn't tested here.", "the_layer_alone_in_rev-vdW-DF2": {"copies_by_their_bonds": {"Ni to 1 Al and 1 Ni": 8, "Ni to 2 Al and 1 Ni": 6, "Ni to 1 Al": 4, "Ni to 2 Al and 2 Ni": 2, "Ni to 1 Ni": 1}, "contacts_of_bonding_length_between_copies": {"Ni–Ni": 63}}, "known_errors": ["Against 9 binding energies of H, O and small molecules on Ru, Rh and Ir, derived from measurements, the mean absolute error was 0.33 eV (29% of the mean size) in rev-vdW-DF2, 0.49 (43%) in r²SCAN+rVV10, 0.33 (29%) in optB88-vdW and 0.29 (25%) in RPBE. In rev-vdW-DF2, all of them were too strong. RPBE's error is mostly that of NH₃ and two alkanes, which it binds too weakly or not at all. In rev-vdW-DF2, 7 differences between them of over 0.2 eV (0.61 on average) were 25% off, and 100% had the right sign. So rev-vdW-DF2 missed our pass mark (0.2 eV and 25%, with differences under 50% off and 85% right in sign). Trends between faces are barely tested. No measured case had a halogen, a precursor or a large ligand, or was on Mo or a compound.", "That check is of clean faces. Among spectators only two values were checked, water's binding among O on Ru and CO's barrier to burning among O on Rh (with 0.44 of a layer, against the measured 0.5), and the mean absolute error was 0.18 eV (20% of the mean size) in rev-vdW-DF2, 0.33 (37%) in r²SCAN+rVV10, 0.18 (21%) in optB88-vdW and 0.27 (30%) in RPBE. These are too few for a pass.", "A lower arrangement may exist. A fragment that is no step's reactant has seldom had such a start.", "Of 161 random states and tops on covered faces, a search twice as long from another seed found one lower by over 0.1 eV for 29 (18%), by 1.12 eV at most, and only a higher one for 25. It found one for 1 of the 2 that had none.", "In 14 random cases with no spin in the narrower cells, VASP's r²SCAN+rVV10 gave the saddles' heights over their two ends within 0.008 eV of this program's on average (1.0% of their mean size), and 0.04 eV at worst."], "search": "The learned potential PET-MAD relaxed 32 starts, and then 16 changes to the lowest. Another learned potential relaxed the lowest again, with more starts. DFT relaxed 5 of the proposed structures.", "reaction": "CH3(g) → CH3*", "its_energy_eV": {"covered": {"rev-vdW-DF2": -2.3, "r²SCAN+rVV10": -2.27, "optB88-vdW": -2.39, "RPBE": -2.21, "range": "0.18 eV, 8% of their mean size (0.12 eV without RPBE)", "signs": "agree"}, "clean": {"rev-vdW-DF2": -1.69, "r²SCAN+rVV10": -1.69, "optB88-vdW": -1.59, "RPBE": -1.12}}, "rise_from_the_clean_face_eV": {"rev-vdW-DF2": -0.62, "r²SCAN+rVV10": -0.58, "optB88-vdW": -0.8, "RPBE": -1.09, "range": "0.51 eV, 66% of their mean size (0.22 eV without RPBE)", "signs": "agree"}, "in_rev-vdW-DF2": {"bonded": "C to 2 Ni", "bonded_on_the_clean_face": "C to 1 Al and 2 Ni", "bonds_to_the_slab_Å": {"C1–Ni(l)": [2.0, 2.08]}, "own_bonds_Å": {"C1–H2": 1.1, "C1–H3": 1.12, "C1–H4": 1.1}, "bader_charge_e": -0.23, "bader_charges_e": {"C1": -0.33, "H2": 0.04, "H3": 0.02, "H4": 0.04}, "work_function_eV": {"the_layer_alone": 5.3, "with_it": 4.89}, "moment_of_the_cell_μB": {"the_layer_alone": 1.29, "with_it": 5.13}, "wavenumbers_cm-1": "60 123 205 407 531 616 1148 1322 1368 2738 2928 2999", "structure_Å": "C1 0.00 0.00 4.45; H2 0.75 0.57 5.02; H3 -0.99 0.49 4.64; H4 -0.11 -1.03 4.84; Ni(l) -0.83 0.78 2.70; Ni(l) 1.18 -0.59 2.94"}, "doubts": ["Some of these results are doubtful; see the notes after them."], "notes_on_the_results": {"doubts": ["CH3* moves an atom of the slab or the layer by 1.24 Å, so it doesn't simply lie on the face as that was cut.", "CH3* has a moment in r²SCAN+rVV10 that differs from rev-vdW-DF2's by over 2 μB, so that energy may include the slab's own magnetism.", "CH3* had the program's warning on its electronic state: unconfirmed state.", "The layer alone has a moment in r²SCAN+rVV10 and RPBE that differs from rev-vdW-DF2's by over 2 μB, so that energy may include the slab's own magnetism.", "The layer alone had the program's warning on its electronic state: unconfirmed state."]}, "run_times": ["a search for a fragment's layers with the learned potential PET-MAD (86 atoms): 1,406 s on 16 vCPUs (AMD EPYC).", "anneals by molecular dynamics, and relaxations with a learned potential, and not DFT (85 atoms): 86 s on one shared H100.", "relaxations with a learned potential, and not DFT, 2 runs (85 to 89 atoms): 1 to 12 s each on one shared H100.", "rev-vdW-DF2 relaxation of a slab in our DFT code, 10 runs (85 to 89 atoms): 142 to 447 s each on 16 vCPUs (AMD EPYC, Intel Xeon).", "rev-vdW-DF2 single point on a slab in our DFT code, with a search for lower electronic states, 4 runs (85 to 89 atoms): 182 to 503 s each on 16 vCPUs (AMD EPYC, Intel Xeon).", "a search for a fragment's poses with the learned potential PET-MAD (89 atoms): 358 s on 16 vCPUs (Intel Xeon).", "r²SCAN+rVV10 single point on a slab in our DFT code, with a search for lower electronic states, 2 runs (85 to 89 atoms): 533 to 1,963 s each on 16 vCPUs (AMD EPYC, Intel Xeon).", "optB88-vdW single point on a slab in our DFT code, with a search for lower electronic states, 2 runs (85 to 89 atoms): 262 to 643 s each on 16 vCPUs (AMD EPYC).", "RPBE single point on a slab in our DFT code, with a search for lower electronic states, 2 runs (85 to 89 atoms): 233 to 316 s each on 16 vCPUs (AMD EPYC).", "rev-vdW-DF2 force constants of an adsorbate by finite differences in our DFT code (89 atoms): 498 s on 16 vCPUs (AMD EPYC)."]}